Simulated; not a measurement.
{"formula": "ScAm(BO3)2", "space_group": "R-3", "property": "magnetic ground state among collinear orders", "method": {"name": "r²SCAN", "program": "dft", "known_error": "On compounds of Ce, Yb and the actinides in our tests, it told rightly whether a magnet has a net moment or is an antiferromagnet in 29 of 41, and gave moments to 30 of 43 that have no magnetic order."}, "notes": ["The moments are spins alone, and a site's is that within a sphere whose radius is about 0.4 of its atom's shortest bond.", "The values with spin–orbit coupling rest on a further run, with no atom moved and the spins started along c. All the others leave it out.", "Nearly all the compounds of Am from which the hull is built are copies of like elements' compounds, so a missing competing phase is likelier than usual.", "A partly filled 5f shell has several states in r²SCAN, and a calculation can end in one that is up to 0.1 eV per atom above the lowest, with another gap and another ranking of the magnetic orders. In our tests against measurement, r²SCAN bound trivalent americium too weakly, by about 0.8 eV for each Am atom, and tetravalent by 0.4. So it can make americium divalent where it really isn't.", "The moments on americium are the spins alone, without the orbital moment. In trivalent americium, the usual kind, the orbital moment cancels the spin, so americium may really have no moment.", "r²SCAN puts the filled 5f levels of americium too high and the empty ones too low, so the real gap may be much wider than r²SCAN's, as it was by 1.5 to 2 eV in our tests of three dioxides.", "With spin–orbit coupling a gap in r²SCAN is usually too narrow, so it needn't be nearer the real one than the gap without."], "caution": "Some of these results are doubtful; see the notes after them.", "structure": {"cell": {"a": 4.93, "c": 16.355}, "sites": [["Sc", "3a", 0, 0, 0], ["Am", "3b", 0, 0, 0.5], ["B", "6c", 0, 0, 0.2576], ["O", "18f", 0.0322, 0.2938, 0.7441]], "relaxed_in": "r²SCAN", "starting_structure": "a guess, made by putting other elements into another crystal's structure, with its cell estimated from like compounds, by learned potentials and a fit to DFT's volumes"}, "values": {"magnetic_order": "ferromagnetic", "kind_of_order_is_decided_in_this_method": false, "net_moment_μB_per_formula_unit": 6.0, "magnetisation_T": 0.61, "site_moments_μB": {"Am": 5.51}, "with_spin_orbit": {"sizes_of_spin_moments_μB": {"Am": 5.34}, "net_spin_moment_μB_per_formula_unit": 5.85}, "without_it_on_the_same_k_points": {"sizes_of_spin_moments_μB": {"Am": 5.51}, "net_spin_moment_μB_per_formula_unit": 6.0}, "list_of_orders_from_another_structure_or_filling": [{"order": "parallel spins", "energy_meV_per_magnetic_atom": 0}, {"order": "spins opposed in none of the Am–Am pairs at 4.89 Å, none at 4.93 Å and all at 6.14 Å", "energy_meV_per_magnetic_atom": 0.0}, {"order": "spins opposed in all of the Am–Am pairs at 4.89 Å, none at 4.93 Å and half at 6.14 Å", "energy_meV_per_magnetic_atom": 0.4}, {"order": "spins opposed in none of the Am–Am pairs at 4.89 Å, all at 4.93 Å and half at 6.14 Å", "energy_meV_per_magnetic_atom": 0.4}]}, "ground_state": {"method": "r²SCAN", "program": "dft", "energy_above_hull_meV_per_atom": 23}, "notes_on_the_results": {"notes": ["By their coarse meshes of k-points, the list's energies can be several meV off.", "The runs in the list of orders had another structure, spin state or filling of the orbitals than the ground state, so their energies don't measure the coupling of its spins.", "The lowest orders that were compared lie within 1 meV per magnetic atom of each other, so in this method the crystal would order only below about 10 K, if at all, unless other pairs of spins couple more strongly.", "The magnetic order is undecided, since the lowest states are too close to rank with confidence. One of them has opposed spins and no net moment, and the values are for another.", "This is the lowest state found from 11 collinear starts. The list's distances and energies, per Am, are from rougher runs with fewer k-points, on one structure close to the final one. With the two compared states relaxed and with the full k-points, the best other state lies within 0.1 meV per Am of it. In the rougher runs, an opposed order at +0.4 meV per Am has a gap in r²SCAN that is 0.16 eV wider than parallel spins'. The list leaves out further states, from +0.8 up.", "Parallel spins gain 147 meV per Am on leaving the crystal's symmetry, under which the electrons share a degenerate level's orbitals equally. That comes from filling some of those orbitals rather than others, together with the distortion, and mostly from the filling if the atoms hardly move.", "Spin–orbit coupling, which the search of orders leaves out, splits an f shell's levels by itself, so the real crystal may gain nothing by distorting.", "A distortion to a lower symmetry strains the crystal by up to 1.3% and shifts atoms by up to 0.02 Å, which is averaged out in the structure that is given."]}}